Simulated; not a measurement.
{"formula": "Tb5O4(SeO3)2Cl3", "space_group": "C2/m", "property": "effective masses", "method": {"name": "r²SCAN without spin–orbit coupling or phonons, as the bare bands' conductivity masses, averaged over each edge's carriers at 300 K", "program": "Our DFT code and BoltzTraP2 26.3.1", "known_error": "We have no test with 4f electrons in the core, and in our tests against HSE06 with spin–orbit coupling, r²SCAN's mean masses were 8% off for the electrons of 12 semiconductors and 13% off for the holes of nine, which were mostly too light."}, "notes": ["A carrier's mass is the harmonic mean over directions.", "The distance to the next band is the least at one k-point, among the states within 0.1 eV of the edge.", "Real 4f levels, which are left out, can lie within the gap, and then take the place of a band edge.", "Values are capped at 50 mₑ. A heavier mass is only rough, and the interpolation's noise can make it far too light.", "Coordinates of k are in the reciprocal axes of the conventional cell.", "The remaining notes are on the crystal's structure and ground state.", "Tb is calculated as trivalent, with its 4f electrons held in the core, so their moment and levels are left out. Its PAW file is pslibrary's, regenerated with an added f projector that was set by agreement with VASP.", "Tb's filled 4f level can really lie above the anions' bands, and narrow the gap greatly.", "The gap in r²SCAN is usually too narrow, unless a real 4f level lies inside it."], "caution": "Some of these results are doubtful; see the notes after them.", "structure": {"cell": {"a": 12.186, "b": 5.455, "c": 9.811, "beta": 90.62}, "sites": [["Tb", "2a", 0, 0, 0], ["Tb", "4i", 0.2876, 0, 0.8961], ["Tb", "4i", 0.4012, 0, 0.235], ["Se", "4i", 0.0923, 0, 0.3159], ["Cl", "2d", 0, 0.5, 0.5], ["Cl", "4i", 0.1641, 0, 0.6497], ["O", "4i", 0.2257, 0, 0.2843], ["O", "8j", 0.0563, 0.2375, 0.2048], ["O", "8j", 0.1441, 0.2543, 0.9408]], "relaxed_in": "r²SCAN", "starting_structure": "a calculated one from the Materials Project"}, "values": {"electron_mass_mₑ": 1.7, "electron_masses_by_direction_mₑ": {"along b": 0.92, "at 2° from c": 1.7, "at 2° from the normal to the bc plane": 20}, "electron_density_of_states_mass_mₑ": 3.4, "effective_density_of_conduction_states_at_300_K_per_cm3": 1.6e+20, "conduction_bottom_at": "near k = (0.04, 0.53, −0.49)", "distance_to_the_next_conduction_band_eV": 0.25, "hole_mass_mₑ": 2.0, "hole_masses_by_direction_mₑ": {"along b": 0.69, "along a": 18, "along c": "over 50"}, "hole_density_of_states_mass_mₑ": 7.8, "effective_density_of_valence_states_at_300_K_per_cm3": 5.4e+20, "valence_top_at": "near k = (0.67, 0, −0.22)", "distance_to_the_next_valence_band_eV": 0.0}, "ground_state": {"method": "r²SCAN", "program": "our DFT code", "energy_above_hull_meV_per_atom": 1, "magnetic_order_without_4f_moments": "none"}, "notes_on_the_results": {"notes": ["Holes, whose edge lies at a point near k = (0.67, 0, −0.22): 0.69 mₑ along b, 18.5 along a and 1400 along c, with a harmonic mean of 2.00. Their density-of-states mass, with all bands and valleys, is 7.78 mₑ. At the edge's own wavevector, the next band lies 0.12 eV lower. Among the states within 0.1 eV of the edge, that vertical distance falls to zero.", "HSE06 puts the valence top near k = (0.5, 0, 0), so the holes' masses may differ from these."]}, "run_times": {"this_property": ["Our DFT code, r²SCAN single point with band energies, 5 runs (20 atoms, 30 k-points): from 11 s (bands at 53 k-points) to 31 s (bands at 291 k-points) on 16 vCPUs (AMD EPYC), summing to 1.8 min.", "Our DFT code, r²SCAN single point with band energies (20 atoms, 30 k-points, bands at 2 k-points): 13 s on 4 vCPUs (AMD EPYC).", "BoltzTraP2, band interpolation and Boltzmann transport (20 atoms, 6 bands, 557 irreducible k-points): 8 s on 4 vCPUs (AMD EPYC).", "Together these used 30 vCPU-minutes."]}}